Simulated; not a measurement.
{"formula": "GdPaO4", "space_group": "R-3m", "property": "refractive index and optical absorption", "method": {"name": "r²SCAN by independent particles, moved to HSE06's gap, without excitons, local fields, phonons or spin–orbit coupling", "program": "dft", "known_error": "We have no test on magnets, and in our tests on 54 other crystals with direct gaps over 1.2 eV, it missed the refractive index measured below the gap by 3% on average."}, "notes": ["Spin–orbit coupling, which is left out, narrows the band gap by an estimated 0.19 eV, and may move the onsets by as much.", "The onsets share the error of HSE06's gap. In our three tests on gaps that end in an empty f level, HSE06 without spin–orbit coupling lay 0 to 1.1 eV above the measured optical gap.", "The remaining notes are on the crystal's structure and ground state.", "Few compounds of Pa have been made, so a missing competing phase is likelier than usual.", "The gap in r²SCAN is typically 20 to 30% too narrow, by our tests.", "With spin–orbit coupling a gap in r²SCAN is usually too narrow, so it needn't be nearer the real one than the gap without.", "r²SCAN can choose the wrong magnetic order, or give one to a crystal that really has none."], "caution": "Some of these results are doubtful; see the notes after them.", "structure": {"cell": {"a": 3.873, "c": 18.394}, "sites": [["Gd", "3a", 0, 0, 0], ["Pa", "3b", 0, 0, 0.5], ["O", "6c", 0, 0, 0.1315], ["O", "6c", 0, 0, 0.3819]], "relaxed_in": "r²SCAN", "starting_structure": "a calculated one from the Alexandria database"}, "values": {"refractive_index_at_long_wavelengths": 2.14, "electronic_permittivity": 4.59, "refractive_index_at_589_nm": 2.19, "refractive_index_at_589_nm_by_polarisation": {"across c": 2.17, "along c": 2.23}, "birefringence_at_long_wavelengths": 0.062, "birefringence_at_589_nm": 0.064, "abbe_number": 35, "onset_of_direct_absorption_at_1_per_μm_eV": 5.04, "onset_above_band_gap_eV": 0.05, "onset_of_direct_absorption_at_10_per_μm_eV": 5.52, "direct_absorption_at_589_nm_per_μm": 0, "efficiency_of_an_ideal_solar_cell_0.5_μm_thick_by_direct_absorption_percent": 0.0}, "ground_state": {"method": "r²SCAN", "program": "dft", "energy_above_hull_meV_per_atom": 0, "magnetic_order": "antiferromagnetic"}, "notes_on_the_results": {"notes": ["Every transition is moved up by 1.40 eV, which makes the least direct gap 5.04 eV, as in HSE06. The band gap in HSE06 is 4.99 eV, and without phonons nothing is absorbed between the two.", "The transition across r²SCAN's least direct gap is weak: its Kane energy 2|p|²/m is 0.05 eV, as a mean over polarisations (0.02 across c and 0.13 along c). That is summed over the 4 transitions within about 0.03 eV of the lowest. The first transition at that point whose mean Kane energy is 1 eV or more lies 2.60 eV higher.", "The polarisations' onsets lie close together: their spread, from where one reaches 1 per μm to where all do, is 0.05 eV.", "Up to 12 eV, the mean ε₂, smoothed by 0.1 eV, has peaks of 6.4 at 6.0 eV and 6.1 at 10.4 eV.", "In a magnet one shift for all transitions is crude, and those within an ion's own shell, which colour many such crystals, are missing. If p, d or f levels of Pa form a band edge, spin–orbit coupling mixes them, which can brighten a weak or forbidden transition, though not one that parity forbids. r²SCAN misplaces the f levels of Gd and Pa, so the transitions from or to them are unreliable.", "The order of its spins splits polarisations that the given structure makes alike, so the spread of the onsets is unsure, and the birefringence may owe something to that order."]}, "run_times": {"this_property": ["HSE06 single point with band energies (24 atoms, 20 k-points, bands at 8 k-points, spin-polarised): 7.8 min on 16 vCPUs (AMD EPYC).", "r²SCAN single point with independent-particle optics, 2 runs (24 atoms, 128 k-points, spin-polarised): 52 s (1 k-point for the optics, 137 empty bands) and 24 min (166 empty bands, k·p interpolation between the k-points) on 16 vCPUs (AMD EPYC).", "Together these used 8.8 vCPU-hours."]}}